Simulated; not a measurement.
{"formula": "Y10Bi3Sb3", "space_group": "P-62m", "property": "Mössbauer parameters", "of": {"nucleus": "121Sb"}, "method": {"name": "r²SCAN+rVV10", "program": "dft", "known_error": "In our tests its isomer shifts missed 16 measured ones by 0.5 mm/s on average, and its quadrupole couplings missed 83 measured ones of various elements, three of them Sb's, by 10% in the median."}, "notes": ["The parameters are for atoms at rest. Velocities are for the γ ray of 37.13 keV. The coupling is eQVzz, for the ground level's tabulated quadrupole moment Q of −543 mb (Stone, IAEA, INDC(NDS)-0833, 2021).", "The hyperfine field rests on the calculated magnetic order, leaves out its orbital and dipolar parts, and isn't given as a value. At Sb in Pd₂MnSb it was 15% too large (Phys. Rev. C 13, OSTI 7362589).", "The isomer shift is against InSb, from the density at the nucleus by a straight line that is fitted to the measured shifts of 16 sites. In our tests that line put InSb itself at +0.47 mm/s, and not at zero. How well it ranks similar crystals hasn't been tested.", "Spin–orbit coupling is left out, which can move the gradients at and beside Bi and Sb. In our tests it moved some heavy elements' by next to nothing, and Bi's in Bi₂Se₃ by over half.", "The gradients are those of the magnetic state, whose order, uneven filling of the orbitals or slight distortion can give a site a gradient or an asymmetry that the structure's symmetry forbids."], "caution": "The crystal's structure or ground state is in some doubt; see the notes after the results.", "structure": {"cell": {"a": 9.037, "c": 6.338}, "sites": [["Y", "3f", 0.2468, 0, 0], ["Y", "3g", 0.7521, 0, 0.5], ["Y", "4h", "1/3", "2/3", 0.2539], ["Bi", "3f", 0.6112, 0, 0], ["Sb", "3g", 0.3863, 0, 0.5]], "relaxed_in": "r²SCAN+rVV10", "starting_structure": "a calculated one from the Alexandria database"}, "values": {"sites": {"Sb": {"isomer_shift_mm_per_s": 1.65, "quadrupole_coupling_mm_per_s": -2.77, "Vzz_1e21_V_per_m2": 6.32, "asymmetry": 0.26, "Vzz_axis": "along c", "contact_hyperfine_field_T": null}}}, "ground_state": {"method": "r²SCAN+rVV10", "program": "dft", "energy_above_hull_meV_per_atom": 3, "magnetic_order": "ferromagnetic", "kind_of_order_is_decided_in_this_method": false}, "notes_on_the_results": {"notes": ["At Sb the calculation gives a contact hyperfine field of −3.4 T, counted as positive along the crystal's net spin moment.", "By Löwdin's projections, Sb's valence shell holds 1.49 s and 3.85 p electrons, of which the p orbital along the axis of Vzz holds 1.26 electrons, and the two across it 1.29 each on average. These counts move charge from anions to cations, so they compare only between sites with like neighbours, and to about 0.03 electron. In our tests an imbalance of under 0.2 electron followed the gradient poorly. In a few test crystals an s electron was worth about −19 mm/s of shift, and a p electron +1.", "The remaining notes are on the crystal's structure and ground state.", "The magnetic order is undecided, since the lowest states are too close to rank with confidence. DFT often gives a metal weak moments that the real one lacks, so this one's may not be real."]}, "run_times": {"this_property": ["r²SCAN+rVV10 single point with electric field gradients, 2 runs (16 atoms, spin-polarised): 93 s (288 k-points) and 2.1 min (490 k-points) on 16 vCPUs (AMD EPYC).", "r²SCAN+rVV10 single point (16 atoms, 288 k-points, spin-polarised): 2.0 min on 16 vCPUs (AMD EPYC).", "Together these used 91 vCPU-minutes."]}}